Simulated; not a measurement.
{"formula": "InGa3Al", "space_group": "C2/m", "property": "relaxed structure and formation energy", "method": {"name": "r²SCAN", "program": "dft", "known_error": "On alloys and other crystals with few anions or none in our tests, it missed measured formation enthalpies by 0.05 eV per atom and volumes by 1.5% on average. Its competing phases and elements may have used any of our builds. Put on one zero, their energies agreed within 0.13 meV per atom in nine of ten, but about one magnetic run in fifty ended in another state."}, "notes": ["The hull is built from a list of measured and predicted phases of these elements, in the same method. Most of those were relaxed by a learned potential and then loosely by DFT, which in a few left the potential's cell as it was.", "The states at the Fermi level are averaged over about 0.1 eV.", "A label such as Ga1 counts that element's sites, in the structure's order.", "The formation energy is relative to tetragonal In, α-Ga and fcc Al.", "Our list of phases has no other structure of this formula, so none was compared."], "caution": "Some of these results are doubtful; see the notes after them.", "structure": {"cell": {"a": 11.336, "b": 5.872, "c": 6.338, "beta": 107.78}, "sites": [["In", "4i", 0.141, 0, 0.0475], ["Ga", "4i", 0.5734, 0, 0.7901], ["Ga", "8j", 0.1235, 0.2195, 0.5068], ["Al", "4i", 0.3293, 0, -0.213]], "relaxed_in": "r²SCAN", "before_relaxation": {"source": "a calculated one from the Alexandria database", "space_group": "C2/m", "cell": {"a": 10.242, "b": 6.666, "c": 6.492, "beta": 110.78}, "sites": [["In", "4i", 0.1229, 0, 0.2211], ["Ga", "4i", 0.3937, 0, 0.6248], ["Ga", "8j", 0.1293, 0.2043, 0.6927], ["Al", "4i", 0.3594, 0, 0.0128]]}}, "values": {"formation_energy_eV_per_atom": 0.09, "energy_above_hull_meV_per_atom": 90, "cohesive_energy_eV_per_atom": 2.81, "band_gap_eV": 0.0, "states_at_fermi_level_per_eV_per_atom": 0.31, "unenhanced_sommerfeld_coefficient_mJ_per_K2_per_mol_of_atoms": 0.73, "density_g_per_cm3": 5.8, "volume_Å3_per_atom": 20.09, "magnetic_order": "none", "dimensions_of_bonding": 3, "is_polar": false, "nearest_neighbours_Å": {"Ga–Al": 2.57, "Ga–Ga": 2.58, "In–In": 3.07}, "neighbours": {"In": "1 In at 3.07 Å, 3 Al (1 at 3.07 and 2 at 3.10 Å) and 5 Ga (1 at 3.08, 2 at 3.24 and 2 at 3.33 Å)", "Ga1": "2 Al at 2.57 and 2.76 Å, 4 Ga (2 at 2.62 and 2 at 2.94 Å) and 3 In (1 at 3.08 and 2 at 3.33 Å)", "Ga2": "5 Ga at 2.58 to 2.94 Å, 2 Al at 2.66 and 2.78 Å and 1 In at 3.24 Å", "Al": "6 Ga at 2.57 to 2.78 Å and 3 In (1 at 3.07 and 2 at 3.10 Å)"}, "shortest_distances_of_other_pairs_Å": {"Al–Al": 3.99}, "lowest_mixture_of_other_formulas": [{"formula": "Ga", "share_of_atoms": 0.6}, {"formula": "Al", "share_of_atoms": 0.2}, {"formula": "In", "share_of_atoms": 0.2}], "energy_above_that_mixture_meV_per_atom": 90}, "notes_on_the_results": {"notes": ["DFT reaches this structure both by itself and after a learned potential has taken the relaxation's first steps. No distortion of lower symmetry was looked for, except any that an order of spins or orbitals brings, so the crystal may be unstable against one.", "The crystal's relaxation moved far from the starting structure.", "No moments survive from a start with parallel spins."]}, "run_times": {"relaxation_and_ground_state": ["The learned potential PET-MAD, first guess at the structure, which DFT may not use (10 atoms): 17 s on 4 vCPUs (AMD EPYC).", "r²SCAN single point, 3 runs (10 atoms): from 8 s (180 k-points, light settings) to 15 s (48 k-points, spin-polarised) on 4 vCPUs, summing to 38 s.", "r²SCAN single point, 2 runs (10 atoms): 8 s (180 k-points, spin-polarised, light settings) and 9 s (480 k-points) on 16 vCPUs.", "r²SCAN relaxation, 7 runs (10 atoms): from 13 s (75 k-points, 6 steps) to 36 s (480 k-points, 8 steps) on 16 vCPUs (Intel Xeon), summing to 2.8 min.", "r²SCAN single point with band energies (10 atoms, 240 k-points, bands at 310 k-points): 17 s on 16 vCPUs (Intel Xeon).", "Together these used 57 vCPU-minutes."]}}